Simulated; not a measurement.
{"formula": "C12H13N3O3", "space_group": "P-1", "property": "refractive index and optical absorption", "method": {"name": "r²SCAN+rVV10 by independent particles, moved to HSE06's gap, without excitons, local fields, phonons or spin–orbit coupling", "program": "dft", "known_error": "In our tests on three crystals of molecules or rare-gas atoms the refractive index was 6 to 9% too high, partly because their relaxed cells are denser than the measured ones."}, "notes": ["Local fields, which are strong in a molecule or a molecular ion, would lower the index most along its bonds, and can halve the birefringence, though they hardly changed a carbonate's.", "The onsets rest on HSE06's gap, which is too narrow in such crystals, and leave out excitons, which lower a real edge and so take back much of that error, or reverse it. In our two tests, that gap lay 0.3 and 0.4 eV above the measured edge of absorption.", "Coordinates of k are in the reciprocal axes of the conventional cell."], "caution": "The crystal's structure or ground state is in some doubt; see the notes after the results.", "structure": {"cell": {"a": 6.61, "b": 8.842, "c": 9.577, "alpha": 95.72, "beta": 101.54, "gamma": 92.63}, "sites": [["C", "2i", 0.1641, 0.2272, 0.0653], ["C", "2i", 0.17, 0.1197, 0.1617], ["C", "2i", 0.2245, 0.3795, 0.1133], ["C", "2i", 0.1904, 0.8893, 0.3769], ["C", "2i", 0.1857, 0.6923, 0.5459], ["C", "2i", 0.235, 0.1627, 0.3097], ["C", "2i", 0.2399, 0.0508, 0.411], ["C", "2i", 0.2905, 0.4233, 0.2598], ["C", "2i", 0.2274, 0.6706, 0.6862], ["C", "2i", 0.2948, 0.3168, 0.3572], ["C", "2i", 0.2793, 0.9608, 0.6152], ["C", "2i", 0.3209, 0.9335, 0.7568], ["H", "2i", 0.1115, 0.1921, 0.9517], ["H", "2i", 0.1146, 0.2961, 0.7602], ["H", "2i", 0.1245, 0.0013, 0.1237], ["H", "2i", 0.1325, 0.6027, 0.4592], ["H", "2i", 0.2228, 0.4634, 0.038], ["H", "2i", 0.2158, 0.5589, 0.7222], ["H", "2i", 0.2788, 0.2552, 0.6731], ["H", "2i", 0.3399, 0.5416, 0.2971], ["H", "2i", 0.3462, 0.3518, 0.4711], ["H", "2i", 0.3037, 0.7707, 0.1391], ["H", "2i", 0.3312, 0.7712, 0.8968], ["H", "2i", 0.3792, 0.0232, 0.843], ["H", "2i", 0.4792, 0.286, 0.8787], ["O", "2i", 0.1365, 0.8028, 0.2606], ["O", "2i", 0.2546, 0.3293, 0.7514], ["O", "2i", 0.3956, 0.7563, 0.0709], ["N", "2i", 0.2142, 0.837, 0.5096], ["N", "2i", 0.2942, 0.0893, 0.5548], ["N", "2i", 0.2954, 0.791, 0.7893]], "relaxed_in": "r²SCAN+rVV10", "starting_structure": "a measured one from the Crystallography Open Database"}, "values": {"refractive_index_at_long_wavelengths": 2.0, "electronic_permittivity": 4.0, "refractive_index_at_589_nm": 2.43, "refractive_index_at_589_nm_by_polarisation": {"at 12° from a": 1.61, "at 46° from b": 1.99, "at 37° from c": 3.35}, "birefringence_at_long_wavelengths": 0.899, "birefringence_at_589_nm": 1.743, "abbe_number": null, "onset_of_direct_absorption_at_1_per_μm_eV": 2.35, "onset_above_band_gap_eV": 0.05, "onset_of_direct_absorption_at_10_per_μm_eV": 2.36, "direct_absorption_at_589_nm_per_μm": 0, "efficiency_of_an_ideal_solar_cell_0.5_μm_thick_by_direct_absorption_percent": 11.6}, "ground_state": {"method": "r²SCAN+rVV10", "program": "dft", "energy_above_hull_meV_per_atom": 179, "magnetic_order": "none"}, "notes_on_the_results": {"notes": ["Every transition is moved up by 0.58 eV, which makes the least direct gap 2.35 eV, as in HSE06. The band gap in HSE06 is 2.30 eV, and without phonons nothing is absorbed between the two.", "The transition across r²SCAN+rVV10's least direct gap, at the zone-boundary point k = (0, 0.5, 0), is weak: its Kane energy 2|p|²/m is 0.64 eV, as a mean over polarisations. No transition at that point up to 3.0 eV higher has a mean Kane energy of 1 eV. But absorption is strong just above that gap, so the transition across the least direct gap doesn't describe the edge.", "Some polarisation reaches 1 per μm at 2.35 eV, and each has done so by 3.70 eV. But they don't all reach it at once until 4.00 eV.", "Up to 9 eV, the mean ε₂, smoothed by 0.1 eV, has 6 peaks, of which the lowest in energy and the most prominent are 7.0 at 2.7 eV, 2.7 at 3.8 eV, 3.6 at 5.6 eV and 2.8 at 6.1 eV.", "The mean index doesn't rise from 656 nm to 486, where it is 2.26 and 2.25, so it has no Abbe number.", "Sunlight (AM1.5G) offers 8.9 mA/cm² above the band gap of 2.30 eV, of which a film 500 nm thick on a mirror, with no reflection at its front, absorbs 6.3. With only the radiative loss of a perfect absorber with that gap, a film's efficiency would be 11.6%.", "The remaining notes are on the crystal's structure and ground state.", "Its volume ends 7% smaller than in the measured structure from which it began. The calculation leaves out thermal and zero-point expansion.", "In our tests on crystals of molecules, so narrow a gap in r²SCAN+rVV10 was typically 25 to 40% narrower than HSE06's, which may itself be too narrow."]}, "run_times": {"this_property": ["HSE06 single point with band energies (62 atoms, 24 k-points, bands at 4 k-points): 54 s on 32 vCPUs (Intel Xeon).", "r²SCAN+rVV10 single point with independent-particle optics (62 atoms, 40 k-points, 234 bands, k·p interpolation between the k-points): 1.9 min on 16 vCPUs (Intel Xeon).", "r²SCAN+rVV10 single point with independent-particle optics (62 atoms, 40 k-points, 1 k-point for the optics, 78 empty bands): 46 s on 16 vCPUs (Intel Xeon).", "Together these used 71 vCPU-minutes."]}}